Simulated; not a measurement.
{"formula": "SrAu11Sn", "space_group": "C2/m", "property": "orbital make-up of the electronic states", "method": {"name": "r²SCAN, with Löwdin's projections of the states", "program": "our DFT code", "known_error": "In our tests on 61 crystals, our DFT code and VASP agreed within 0.05 eV on a centre and 1 point on a share nine times in ten, but another choice of orbitals often changes a share by 10 to 60% of itself, and typically moves a centre by 0.1 eV, or by 0.3 for an early metal's d and 0.7 for a metal's p."}, "notes": ["Our DFT code projects the states on free atoms' orbitals, made orthogonal by Löwdin's method, and our own script averages over energy, so counts and shares are approximate.", "A shell's centre is the mean energy of the middle 80% of its filled states, over all its element's atoms, and its marks are the means around their 10% and 90% points. Its count includes its share of the bonds, so a formally empty shell has one too.", "Energies are from the Fermi level, and states are counted down to −12 eV, or −17 for Sn 5s and Sn 5p. A shell may have gaps between its marks, so its centre is a mean and needn't be a level. Weight in a distant band can pull a mark far out, and the centre too.", "Densities of states are of both spins, and are converged to about 5%, except beside narrow peaks and in dips. Those at the Fermi level are averaged over about 0.1 eV, so beside a steep edge they take in its tail.", "The empty d shell of Sr is projected on for the shares, and not for the counts.", "The d shell of Sr is wide enough to take in part of the neighbours' states, so its weight at the Fermi level can be too high.", "These states are calculated without spin–orbit coupling, which would split Au 5d and Sn 5p."], "caution": "Some of these results are doubtful; see the notes after them.", "structure": {"cell": {"a": 5.564, "b": 12.971, "c": 7.499, "beta": 107.54}, "sites": [["Sr", "2a", 0, 0, 0], ["Au", "2c", 0, 0, 0.5], ["Au", "4e", 0.25, 0.25, 0], ["Au", "8j", 0.0832, 0.3925, 0.212], ["Au", "8j", 0.1305, 0.1825, 0.3457], ["Sn", "2d", 0, 0.5, 0.5]], "relaxed_in": "r²SCAN", "starting_structure": "a calculated one from the Alexandria database"}, "values": {"filled_shells": {"Au 5d": {"electrons_per_atom": 9.8, "centre_eV": -4.45, "lower_mark_eV": -6.3, "upper_mark_eV": -2.7}, "Sn 5s": {"electrons_per_atom": 1.6, "centre_eV": -8.12, "lower_mark_eV": -10.3, "upper_mark_eV": -1.7}, "Sn 5p": {"electrons_per_atom": 3.0, "centre_eV": -4.21, "lower_mark_eV": -7.4, "upper_mark_eV": -0.6}}, "states_at_the_fermi_level_per_eV_per_atom": 0.27, "mean_states_per_eV_per_atom_in_ranges_from_the_fermi_level": {"−1.5 to 0 eV": 0.28, "−0.3 to 0 eV": 0.25, "0 to 0.3 eV": 0.29, "0 to 1.5 eV": 0.31}, "shares_at_the_fermi_level_percent": {"Au 5d": 23, "Sn 5p": 13, "Sr 4d": 8, "Sn 5s": 2, "the rest": 54}, "states_at_the_fermi_level_per_eV_per_atom_of_its_element": {"Sr 4d": 0.28, "Au 5d": 0.073, "Sn 5s": 0.084, "Sn 5p": 0.44}}, "ground_state": {"method": "r²SCAN", "program": "our DFT code", "energy_above_hull_meV_per_atom": 35, "magnetic_order": "none"}, "notes_on_the_results": {"notes": ["Within 1.5 eV of the Fermi level the density of states, per eV and atom and averaged over about 0.1 eV, is highest (0.36) at +0.70 eV. Within 1.5 eV of the Fermi level it is lowest (0.24) at −0.25 eV.", "The rest of the states lies in shells that aren't named, such as most elements' outer s, or in no orbital, as between the atoms. At the Fermi level it is so large that the named shells are a poor description. Most metals' empty p shells aren't projected on, so their neighbours' counts and shares take in part of that weight."]}, "run_times": {"this_property": ["Our DFT code, r²SCAN single point with density of states, 2 runs (13 atoms, 245 k-points, 1,764-point k-mesh for the density of states): 57 s to 3.0 min each on 16 vCPUs.", "Of these, the runs added for the analysis of the shells (methods run: r²SCAN) used 48 vCPU-minutes.", "Of these, the runs added for the analysis of the Fermi level (methods run: r²SCAN) used 15 vCPU-minutes.", "A calculation may also rest on runs that weren't added for it."]}}